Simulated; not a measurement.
{"formula": "ScOBr", "space_group": "Pmmn", "property": "vacancy", "of": {"defect": "O vacancy", "charge": 0}, "method": {"name": "r²SCAN+rVV10 supercell, relaxed in a fixed cell", "program": "dft", "known_error": "In 25 pure metals the vacancy's energy was 0.3 eV from the measured one on average and up to 1.1 eV off, and O's in twelve oxides 0.8 eV and up to 1.9; no alloy or metallic compound was checked, and of magnetic compounds only two oxides, whose O vacancies were 0.3 and 0.9 eV too high."}, "notes": ["It is in a supercell of 72 atoms that repeats every 11.7 Å.", "In the compound the chemical potential of O is at most its element's, and wherever it is lower, the vacancy costs less by as much.", "Only the neutral defect was calculated, though in a crystal with a gap a charged one may cost less.", "The remaining notes are on the crystal's structure and ground state.", "The gap in r²SCAN+rVV10 is typically 20 to 30% too narrow, by our tests."], "caution": "The crystal's structure or ground state is in some doubt; see the notes after the results.", "structure": {"origin_choice": 2, "cell": {"a": 3.547, "b": 3.936, "c": 8.656}, "sites": [["Sc", "2a", 0.25, 0.25, 0.1066], ["O", "2b", 0.25, 0.75, 0.0319], ["Br", "2b", 0.25, 0.75, 0.6654]], "relaxed_in": "r²SCAN+rVV10", "starting_structure": "a measured one from the Crystallography Open Database"}, "values": {"formation_energy_with_its_atom_put_in_its_element_eV": 6.97, "the_same_with_no_atom_moved_eV": 7.05, "element_as": "O₂ molecules", "change_of_net_moment_muB": 0.0}, "ground_state": {"method": "r²SCAN+rVV10", "program": "dft", "energy_above_hull_meV_per_atom": 0, "magnetic_order": "none"}, "notes_on_the_results": {"notes": ["Relaxing moves the nearest atoms: 4 Sc by 0.03 Å outwards on average.", "The crystal's gap in r²SCAN+rVV10 is 3.76 eV, and the vacancy leaves 2.0 electrons in it, about 2.2 eV above the valence band.", "A learned potential (PET-OMat) gave DFT its first guess, and found no other low minimum by pushing the atoms around this vacancy.", "The remaining notes are on the crystal's structure and ground state.", "Learned potentials relaxed some other structures of this formula and put them higher, and DFT didn't calculate them, so one may still be lower."]}, "run_times": {"this_property": ["The learned potential PET-OMat, relaxations of a supercell with a vacancy (71 atoms, 1 defect position): 32 s on 16 vCPUs (Intel Xeon).", "r²SCAN+rVV10 relaxation in a fixed cell, 2 runs (9 k-points): 42 s (71 atoms, 6 steps) and 65 s (72 atoms, 4 steps) on 16 vCPUs (Intel Xeon).", "r²SCAN+rVV10 single point, 4 runs (71 atoms): from 17 s (9 k-points) to 89 s (9 k-points, spin-polarised) on 16 vCPUs (Intel Xeon), summing to 3.3 min.", "r²SCAN+rVV10 single point, 2 runs (6 atoms): 5 s (108 k-points) and 7 s (192 k-points) on 4 vCPUs (Intel Xeon).", "Together these used 91 vCPU-minutes.", "Its runs, timed or not, include those on the perfect crystal, but not any shared ones behind its element's energy."]}}